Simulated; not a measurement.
{"material": "amorphous Ge₃₂Sb₁₆Se₃₁Te₂₁", "family": "infrared chalcogenide glasses", "design": {"base": "Ge", "second": "Sb", "second_percent": 16, "third": "Se", "third_percent": 31, "fourth": "Te", "fourth_percent": 21}, "nominal_atomic_percent": {"Ge": 32.0, "Sb": 16.0, "Se": 31.0, "Te": 21.0}, "method": "One cell of this glass, which learned potentials quenched from the melt and DFT then relaxed. One cell's values scatter about the glass's. The melts were cooled under a load, which was chosen to bring six trial glasses near their measured densities. So fast a quench leaves more disorder than a real glass has, and the composition may really crystallise or unmix. VASP then calculated the cells in r²SCAN+rVV10 at one k-point, without spin. A learned potential proposes how the ions follow a strain or a field, and directions in which it slides are pinned. That can leave one cell's modulus a fifth too high. The moduli are Voigt's averages, an upper bound. Neighbours are counted within 0.4 Å of the sum of their covalent radii but not across four-membered rings, and their means are over the atoms. The mean bond length averages each kind of bond's median. The formation energy is from the elements' crystals and molecules, with no correction. The electrons' responses are plain r²SCAN's. The spectrum is of independent electrons on a finer mesh, with the empty bands raised by HSE06's shift. Tauc's line is fitted where α is 100,000 to 400,000 per cm. The index is at 1550 nm, from that spectrum alone. The index leaves out the defects' absorption, below the Tauc gap or under 0.25 eV in r²SCAN. A nearly gapless cell's index can be a fifth from the others'.", "check_against_measurements": {"summary": "Against measurements on chalcogenide films and glasses, this method's mean error, and its root-mean-square error in a change, were: density 3% low and 4% (32 cases, and 1 with no value); Young's modulus 14% low and 20% (32 cases); index 7% high and 11% (18 cases); dielectric constant κ 4% high and 24% (8 cases, and 2 with no value); Tauc gap 22% low and 29% (27 cases). Over amorphous materials of all sorts, they were 1% high and 2% for 50 bond lengths, and 1% high and 13% for 53 coordination numbers. Between like materials the Tauc gap did no better than predicting no change. There were too few cases to judge dielectric constant κ. No formation energy or thermal conductivity was compared.", "properties": {"density": {"bar": "met", "least_change_taken_as_resolved": "10%"}, "Young's modulus": {"bar": "missed, with an error in a change of 20%, against a bar of 13% and 44% for predicting no change", "least_change_taken_as_resolved": "22%"}, "refractive index": {"bar": "missed, with an error in a change of 11%, against a bar of 3.5% and 22% for predicting no change", "least_change_taken_as_resolved": "13%"}, "mean bond length": {"bar": "missed, with an error in a change of 2.7% among films, against a bar of 2% and 22% for predicting no change", "least_change_taken_as_resolved": "4%"}, "mean coordination number": {"bar": "missed, with an error in a change of 13% (15% among films), against a bar of 10% and 69% for predicting no change", "least_change_taken_as_resolved": "17%"}}, "failed": {"Tauc gap, between like materials": "an error in a change of 29%, against a bar of 9% and 24% for predicting no change"}}, "atoms_in_the_cell": {"Ge": 32, "Sb": 16, "Se": 31, "Te": 21}, "density_g_per_cm3": 5.243, "youngs_modulus_gpa": 25.948, "mean_coordination": 2.88, "mean_bond_length_angstrom": 2.634, "formation_energy_ev_per_atom": -0.045, "static_dielectric_constant": 27.063, "refractive_index": 4.454, "tauc_gap_ev": 0.503, "bulk_modulus_gpa": 19.741, "shear_modulus_gpa": 10.129, "electronic_dielectric_constant": 15.171, "hse06_gap_between_levels_at_gamma_ev": 0.833, "failures": [], "structure_from_the_learned_potential": {"cubic_cell_side_angstrom": 14.363, "positions_angstrom": {"Ge": [[4.301, 6.209, 7.882], [7.37, 1.332, 6.749], [11.356, 8.654, 7.868], [8.657, 10.725, 2.742], [0.585, 9.34, 0.278], [10.605, 2.488, 13.714], [5.327, 12.332, 11.859], [13.783, 9.626, 10.346], [6.72, 0.243, 12.562], [13.955, 12.424, 2.324], [13.694, 6.888, 5.435], [4.741, 4.765, 13.634], [7.345, 8.65, 14.219], [2.299, 1.881, 11.038], [1.891, 5.68, 2.512], [8.287, 2.436, 12.666], [10.475, 6.043, 4.746], [3.932, 8.358, 1.828], [13.861, 4.261, 13.669], [5.404, 13.556, 3.528], [5.525, 11.449, 5.66], [11.446, 4.844, 2.69], [2.82, 9.549, 8.778], [8.872, 6.213, 9.905], [1.612, 11.362, 13.572], [9.234, 11.789, 13.729], [2.781, 3.243, 7.415], [7.607, 7.152, 11.917], [4.822, 10.896, 8.049], [11.056, 9.335, 14.187], [12.471, 2.499, 2.481], [9.222, 3.044, 10.412]], "Sb": [[4.025, 10.278, 13.187], [8.603, 13.28, 9.615], [8.033, 1.54, 2.893], [10.122, 13.317, 5.433], [3.552, 1.611, 0.712], [13.258, 2.658, 8.0], [8.052, 5.104, 5.289], [0.763, 4.85, 8.248], [1.671, 13.58, 7.031], [0.433, 0.498, 13.506], [4.682, 4.992, 10.32], [0.758, 9.941, 5.692], [12.427, 13.024, 7.276], [6.08, 7.256, 4.844], [0.034, 2.943, 5.351], [4.273, 13.52, 8.325]], "Se": [[4.275, 4.596, 6.116], [5.999, 7.25, 1.539], [6.737, 0.651, 10.082], [12.115, 5.014, 6.17], [3.343, 13.164, 10.708], [1.66, 12.98, 1.027], [0.141, 2.825, 1.254], [7.049, 9.697, 4.651], [13.118, 11.595, 5.161], [10.906, 1.097, 1.3], [2.857, 7.663, 3.804], [4.494, 2.381, 12.752], [9.767, 9.988, 12.267], [13.133, 7.595, 8.983], [7.924, 13.149, 6.943], [13.19, 0.964, 4.175], [2.398, 7.633, 7.398], [7.264, 11.21, 0.611], [2.349, 1.556, 5.71], [14.126, 9.953, 2.434], [5.934, 1.477, 4.591], [7.847, 13.048, 3.448], [4.107, 10.678, 1.497], [6.123, 7.627, 7.464], [5.541, 0.032, 1.125], [9.211, 13.798, 12.548], [0.838, 10.87, 8.207], [9.184, 7.731, 8.065], [4.069, 2.276, 9.129], [5.399, 7.455, 11.045], [10.808, 4.902, 10.417]], "Te": [[7.483, 4.877, 13.385], [6.555, 10.757, 10.033], [11.304, 11.694, 0.977], [9.49, 7.922, 1.338], [10.374, 1.148, 9.008], [9.7, 1.782, 5.286], [13.522, 6.529, 2.712], [1.622, 4.652, 10.925], [1.973, 8.724, 11.086], [0.386, 0.653, 9.284], [7.419, 4.249, 8.861], [2.871, 11.6, 4.767], [2.229, 7.196, 0.137], [12.763, 2.204, 12.127], [11.259, 4.977, 0.015], [8.21, 4.426, 2.581], [4.56, 3.99, 1.871], [13.133, 8.179, 13.116], [14.22, 12.468, 12.028], [11.447, 8.556, 5.183], [11.108, 11.099, 8.868]]}}, "structure_relaxed_by_dft": {"cubic_cell_side_angstrom": 14.386, "positions_angstrom": {"Ge": [[4.216, 6.063, 7.891], [7.541, 1.331, 6.954], [11.269, 8.558, 7.938], [9.029, 10.541, 2.696], [0.812, 9.639, 14.301], [10.411, 2.584, 13.754], [5.455, 11.934, 11.698], [13.424, 9.451, 10.492], [6.176, 14.274, 12.505], [0.729, 13.328, 1.829], [13.703, 7.12, 5.242], [4.421, 4.973, 14.176], [7.042, 8.858, 14.09], [2.452, 1.644, 10.95], [2.154, 5.846, 3.152], [8.009, 2.412, 12.856], [10.575, 5.877, 4.972], [3.973, 8.469, 1.855], [13.773, 4.165, 13.684], [5.954, 13.472, 3.417], [5.664, 11.442, 5.504], [11.344, 4.963, 2.706], [2.755, 9.456, 8.55], [8.85, 6.308, 10.171], [1.935, 11.055, 12.389], [9.184, 11.879, 13.854], [2.776, 3.112, 7.355], [7.407, 7.108, 12.112], [4.852, 10.752, 7.824], [11.07, 9.437, 14.025], [12.407, 2.64, 2.514], [9.074, 3.068, 10.665]], "Sb": [[4.527, 9.779, 13.103], [8.652, 13.292, 9.673], [8.16, 1.653, 3.086], [10.487, 13.739, 5.437], [3.519, 1.566, 1.58], [13.283, 2.441, 8.095], [8.1, 4.98, 5.437], [0.716, 4.64, 8.319], [1.661, 13.378, 6.946], [0.361, 0.052, 13.663], [4.669, 4.871, 10.368], [0.825, 10.148, 5.026], [12.693, 12.832, 7.205], [6.104, 7.214, 4.863], [14.38, 2.817, 5.406], [4.275, 13.335, 8.23]], "Se": [[4.245, 4.515, 6.058], [6.072, 7.424, 1.469], [6.607, 0.426, 10.098], [12.429, 5.118, 6.285], [3.356, 12.804, 10.663], [2.678, 13.494, 0.259], [0.091, 2.941, 1.39], [7.146, 9.652, 4.638], [12.988, 11.623, 4.909], [10.78, 1.259, 1.386], [3.3, 8.065, 4.112], [3.513, 2.7, 13.646], [9.739, 10.234, 12.186], [12.97, 7.423, 9.087], [8.233, 13.233, 6.94], [13.036, 0.967, 4.174], [2.243, 7.362, 7.474], [7.356, 11.161, 0.866], [2.327, 1.42, 5.67], [14.369, 10.837, 1.812], [6.073, 1.249, 4.811], [8.42, 13.151, 3.278], [4.006, 10.705, 1.166], [5.953, 7.596, 7.457], [5.922, 0.565, 1.292], [8.709, 13.931, 12.867], [0.783, 10.616, 7.702], [9.059, 7.841, 8.331], [4.135, 2.197, 9.062], [5.304, 7.418, 11.015], [10.725, 4.902, 10.665]], "Te": [[7.308, 4.88, 13.603], [6.683, 10.64, 9.706], [11.357, 11.746, 0.916], [9.411, 7.998, 1.02], [10.248, 1.262, 9.195], [9.791, 2.157, 5.555], [13.316, 6.748, 2.577], [1.541, 4.339, 10.966], [1.708, 8.752, 10.918], [0.456, 0.455, 9.365], [7.388, 4.402, 9.03], [3.02, 11.944, 4.483], [2.079, 7.149, 0.624], [12.541, 2.124, 12.265], [11.181, 5.049, 0.002], [8.286, 4.579, 2.664], [4.47, 4.402, 2.462], [13.143, 8.147, 13.107], [13.87, 12.14, 12.198], [11.269, 8.486, 5.259], [11.033, 11.063, 8.684]]}}, "run_times": ["melt and quench on a learned NEP in LAMMPS, and an anneal on PET-MAD-S 1.6, 6 runs (100 atoms): 666 to 1,255 s each on 4 vCPUs (AMD EPYC, Intel Xeon).", "r²SCAN+rVV10 relaxation in VASP, 6 runs (100 atoms): 450 to 1,329 s each on 16 vCPUs (AMD EPYC, Intel Xeon).", "r²SCAN response to a field in VASP, 3 runs (100 atoms): 1,581 to 3,539 s each on 16 vCPUs (AMD EPYC, Intel Xeon).", "r²SCAN+rVV10 force constants in VASP, 3 runs (100 atoms): 361 to 486 s each on 16 vCPUs (AMD EPYC, Intel Xeon).", "r²SCAN+rVV10 elastic constants in VASP, 6 runs (100 atoms): 641 to 1,230 s each on 16 vCPUs (AMD EPYC, Intel Xeon).", "HSE06 levels in VASP, 4 runs (100 atoms): 153 to 192 s each on 16 vCPUs (AMD EPYC, Intel Xeon).", "r²SCAN optical spectrum in VASP, 4 runs (100 atoms): 334 to 633 s each on 16 vCPUs (AMD EPYC, Intel Xeon).", "r²SCAN response to a field in VASP, with no result: 76 s on 16 vCPUs (Intel Xeon)."]}